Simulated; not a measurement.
{"formula": "LaInGeS4", "space_group": "P2_1", "property": "point defect", "of": {"defect": "N on S's site", "site": ["S", "2a", 0.0147, 0.2599, 0.7778]}, "method": {"name": "HSE06 supercell at one k-point, with the atoms held where r²SCAN+rVV10 left them after a search in PBEsol, and corrected for its size", "program": "VASP 6.6.1, with our DFT code for the band gap and the permittivities, and pydefect 0.10.1 for the correction"}, "notes": ["Charges from +1 to −1 were calculated, in a supercell of 56 atoms whose images lie 11.3 Å apart. There, at one mean-value k-point, away from Γ, VASP relaxed 13 defect structures with PBEsol, and then, with r²SCAN+rVV10, the best at each charge that the defect held. A relaxation stops, often at its first step in the second functional, once it is predicted to gain under 4 meV more in the first or 8 meV in the second, and that gain is counted. One that runs out of steps may have up to 50 meV left. The size correction (after Kumagai and Oba) uses a static permittivity of 15.1 to 19.4 by axis. Of three sites it is on the one that is lowest at a charge of −1, by 0.15 and 0.36 eV in PBEsol. Its other charges were started only there, and on another site its levels may differ. Of the four sites that S has, only three were calculated.", "Only the nearest neighbours are listed, so longer bonds may be left out.", "The remaining notes are on the crystal's structure and ground state.", "The gap in r²SCAN+rVV10 is typically 20 to 30% too narrow, by our tests."], "caution": "Some of these results are doubtful; see the notes after them.", "structure": {"cell": {"a": 6.658, "b": 6.712, "c": 8.517, "beta": 107.42}, "sites": [["La", "2a", 0.2355, 0, 0.0554], ["In", "2a", 0.2801, 0.0933, 0.5676], ["Ge", "2a", 0.2111, 0.5316, 0.8064], ["S", "2a", 0.0244, 0.2744, 0.2364], ["S", "2a", 0.0147, 0.2599, 0.7778], ["S", "2a", 0.4046, 0.5675, 0.0688], ["S", "2a", 0.4103, 0.5181, 0.6423]], "relaxed_in": "r²SCAN+rVV10", "starting_structure": "a calculated one from the Open Quantum Materials Database"}, "values": {"host_band_gap_eV": 2.17, "stable_charges": [1, -1], "transition_levels": [{"charges": "+1/-1", "above_valence_band_eV": 0.92, "below_conduction_band_eV": 1.25}]}, "ground_state": {"method": "r²SCAN+rVV10", "program": "our DFT code", "energy_above_hull_meV_per_atom": 126, "magnetic_order": "none"}, "notes_on_the_results": {"notes": ["VASP then ran HSE06 on four of the defect's structures and on the perfect cell, with the atoms held. Those are the states that were stable in r²SCAN or might become so, and the hybrid hasn't tested any other charge. The valence-band top is the perfect cell's highest level, moved by r²SCAN's step from its k-point to the true top, and the gap of 2.2 eV is HSE06's by our DFT code.", "As the Fermi level rises through the gap, the defect's charge goes from +1 to −1. (+1/−1) lies 0.92 eV above the valence-band top and 1.25 eV below the conduction-band bottom. It takes more than one electron at once (negative U), and there the charge 0 lies 0.31 eV higher.", "Counting from the valence-band top, the study from r²SCAN+rVV10's energies, in the same gap, has (+1/−1) at 0.86 eV.", "At a charge of −1, it has 1 Ge at 1.84 Å and 2 La at 2.37 to 2.42 Å, where S had 1 Ge at 2.21 Å and 2 La at 2.96 Å, and lies 0.8 Å off the site, and one In atom has moved 1.4 Å towards the defect's site. At a charge of +1, it has 1 Ge at 1.88 Å, 1 In at 2.17 Å and 2 La at 2.54 to 2.64 Å, where S had 1 Ge at 2.21 Å and 2 La at 2.96 Å, and lies 0.3 Å off the site, and one In atom has moved 3.1 Å off its site.", "At a charge of +1 at least one starting structure didn't settle, or rearranged the whole cell, and is left out. Much of the conduction-band bottom lies on La, whose 4f levels r²SCAN+rVV10 misplaces, so the defect's levels are less sure than usual.", "The remaining notes are on the crystal's structure and ground state.", "The crystal's relaxation moved far from the starting structure."], "on_the_method": {"known_error": "Only two deep acceptors' levels were checked, which were 0.06 and 0.13 eV deeper than measured."}}, "run_times": {"this_property": ["Our DFT code, r²SCAN single point (14 atoms, 24 k-points): 12 s on 4 vCPUs (AMD EPYC).", "Our DFT code, r²SCAN single point (14 atoms, 120 k-points): 12 s on 16 vCPUs (AMD EPYC).", "Our DFT code, r²SCAN single point with band energies, 2 runs (14 atoms, 24 k-points): 17 s (bands at 74 k-points) and 19 s (bands at 85 k-points) on 16 vCPUs (AMD EPYC).", "Our DFT code, r²SCAN single point with band energies (14 atoms, 60 k-points, bands at 4 k-points): 20 s on 4 vCPUs (AMD EPYC).", "Our DFT code, HSE06 single point with band energies (14 atoms, 24 k-points, bands at 4 k-points): 2.7 min on 16 vCPUs (AMD EPYC).", "Our DFT code, r²SCAN DFPT Γ-point phonons, permittivity and Born charges with their ground state (14 atoms, 48 k-points, further k-points of its own for the field's response): 83 s on 16 vCPUs (AMD EPYC).", "pydefect, finite-size charge corrections, 19 runs: 2 to 3 s each on 4 vCPUs, summing to 48 s.", "Its runs, timed or not, include those on the perfect crystal, and the semilocal search for the defect's structures."]}}